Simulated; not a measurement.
{"formula": "RbClO3", "space_group": "R3m", "property": "relaxed structure and ground state", "method": {"name": "optB88-vdW", "program": "VASP 6.6.1", "in_general": "The crystal is relaxed with density functional theory in VASP, a plane-wave PAW code, using optB88-vdW, a nonlocal van der Waals functional, with spin. DFT starts from a learned potential's guess (PET-MAD or PET-OMat) where that lies near the starting structure, and from the starting structure too where the guess goes far. A few collinear magnetic orders are tried wherever a moment survives, and the relaxation keeps the starting symmetry unless such an order lowers it. All this is at 0 K, for perfectly ordered crystals, without zero-point energy, spin–orbit coupling or a Hubbard U. VASP gives the energies, forces and stresses, and our own optimiser moves the atoms and the cell, with the stress corrected for the finite cutoff."}, "structure": {"cell": {"a": 6.044, "c": 8.051}, "sites": [["Rb", "3a", 0, 0, 0], ["Cl", "3a", 0, 0, 0.4641], ["O", "9b", 0.1341, 0.8659, 0.3918]], "relaxed_in": "optB88-vdW", "starting_structure": "a measured one from the Crystallography Open Database", "before_relaxation": {"space_group": "R3m", "cell": {"a": 6.092, "c": 8.173}, "sites": [["Rb", "3a", 0, 0, 0], ["Cl", "3a", 0, 0, 0.4668], ["O", "9b", 0.1296, 0.8704, 0.3981]]}}, "values": {"volume_Å3_per_atom": 16.98, "density_g_per_cm3": 3.3, "formation_energy_eV_per_atom": -0.877, "band_gap_eV": 5.0, "least_direct_gap_eV": 5.0, "magnetic_order": "none"}, "measured": ["Measured at an unlisted temperature: a = 6.092 Å and c = 8.173 Å (Brunton, Materials Research Bulletin 8, 791, 1973; COD 1524107). The relaxed volume is 3.0% smaller. In the measured cell, the relaxed fractional coordinates put every atom within 0.05 Å of its measured place."], "notes_on_the_results": {"notes": ["Relaxed RbClO₃: space group R3m, 5 atoms in the primitive cell, 16.98 Å³ per atom, 3.30 g/cm³", "Neighbours: Rb has 12 O (3 at 3.04, 6 at 3.08 and 3 at 3.45 Å) [distorted RbO₁₂ cuboctahedron]. Cl has 3 O at 1.52 Å. O has 1 Cl at 1.52 Å and 4 Rb (1 at 3.04, 2 at 3.08 and 1 at 3.45 Å). The shortest Rb–Cl distance is 3.64 Å.", "Formation energy: −0.877 eV per atom, from bcc Rb (space group Im-3m), Cl₂ molecules and O₂ molecules.", "Magnetism: no moments survive from a start with parallel spins.", "Band gap (optB88-vdW): 5.00 eV, direct, at the zone-boundary point k = (0, 0, 1.5). Here k is in the reciprocal axes of the conventional cell."]}, "run_times": {"this_calculation": ["VASP, optB88-vdW single point, 2 runs (5 atoms): 15 s (54 k-points, spin-polarised, light settings) and 21 s (256 k-points) on 16 vCPUs.", "The learned potential PET-OMat, finite-difference Hessian to precondition DFT's relaxation (5 atoms): 9 s on 4 vCPUs (Intel Xeon).", "VASP, optB88-vdW relaxation (5 atoms, 54 k-points, 3 steps): 32 s on 16 vCPUs (Intel Xeon).", "VASP, optB88-vdW single point with band energies (5 atoms, 108 k-points, bands at 103 k-points): 28 s on 16 vCPUs (Intel Xeon).", "Together these used 26 vCPU-minutes."]}}